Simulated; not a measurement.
{"formula": "VCr2Fe", "space_group": "F-43m", "property": "Bader charges", "method": {"name": "r²SCAN, with Bader's analysis of the density", "program": "our DFT code", "known_error": "In our tests on over 100 crystals, our DFT code's and VASP's mean charges of an element differed by 0.01 e in the median, and by about 0.3 e at most, in perchlorates, where our DFT code's match a calculation with all the electrons."}, "notes": ["Sites are numbered by element in the order of the structure's list, and are given only where an element's atoms differ by 0.05 e or more.", "A Bader charge is not an oxidation state: in a salt it's usually smaller, and in an alloy it also counts how the atoms share the space.", "Our own script averages the atoms' charges, and gives any maximum of the density on a bond between two like atoms of a non-metal or metalloid to those atoms.", "Electrons between the atoms, as in an electride, count as an atom's unless the density has a maximum there.", "The remaining notes are on the crystal's structure and ground state.", "r²SCAN puts the magnetic metals Cr, Fe and Co too low in energy beside many of their compounds, so one that has been made can seem unstable, most of all where that element is among its competing phases.", "r²SCAN can give a metal moments that are too large, or that the real one lacks, and can choose the wrong order."], "values": {"mean_charges_e": {"V": 0.63, "Cr": -0.03, "Fe": -0.57}, "charges_of_unlike_sites_e": {"Cr1": 0.12, "Cr2": -0.18}, "mean_basin_volumes_Å3": {"V": 11.3, "Cr": 13.2, "Fe": 14.3}}, "structure": {"cell": {"a": 5.921}, "sites": [["V", "4a", 0, 0, 0], ["Cr", "4b", 0.5, 0.5, 0.5], ["Cr", "4c", 0.25, 0.25, 0.25], ["Fe", "4d", 0.75, 0.75, 0.75]], "relaxed_in": "r²SCAN", "starting_structure": "a calculated one from the Open Quantum Materials Database"}, "ground_state": {"method": "r²SCAN", "program": "our DFT code", "energy_above_hull_meV_per_atom": 118, "magnetic_order": "ferrimagnetic"}, "run_times": {"this_property": ["Our DFT code, r²SCAN single point with Bader charges (4 atoms, 16×16×16 k-mesh, spin-polarised): 83 s on 4 vCPUs (Intel Xeon)."]}}